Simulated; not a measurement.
{"material": "amorphous SiO₂/largely crystalline HfO₂ with an oxide layer of 50% Ce and 50% Sr", "family": "dipole layers between amorphous silica and largely crystalline hafnia", "design": {"dopant": "Sr", "codopant": "Ce", "share": 50}, "added_cations_1e14_per_cm2": {"Ce": 3.63, "Sr": 3.63}, "method": "Learned potentials made this structure. NEP89 quenched the two films, and PET-MAD relaxed them, and then, with every mass set to 25 u, melted the middle of the stack at 5000 K, held it at 3200 K for 4.5 ps, cooled it to 1400 K in 9 ps and then to 100 K, and relaxed it. r²SCAN at 500 eV (PAW, Γ point, dipole correction) then relaxed it for up to 12 steps, towards 0.12 eV/Å. Atoms tagged 0 stayed where the potentials put them, and those tagged 2 moved as one body. The undoped stacks' and crystalline oxides' values were calculated beforehand in the DFT code, with the same PAW files. A threshold shift is the vacuum step of a blank, which is the same stack with a layer of HfO₂, less this stack's.", "check_against_measurements": "This method missed its check: for six elements, differences between mean shifts were 0.32 V off, where 0.25 was allowed and predicting no change gives 0.44. That supports a large change's direction, and not its size. The other quantities are unchecked. No measured shift was compared for Ce. Measured with Sr alone, in other stacks: the most negative of five caps of unknown dose (Kirsch et al., Applied Physics Letters, 2008), whose shifts were 0.25 to 0.6 V in size (Sivasubramani et al., VLSI Symposium 2007).", "limits": "There is no silicon channel, gate metal or fixed charge, and the layer was put at the interface by hand. The potentials have no explicit long-range electrostatics. PET-MAD's energies favour large dipoles more than r²SCAN's do, so it probably exaggerates differences between layers. The slab's free faces can set its gap. The melt's height is fixed by an assumed volume for each oxide, which the added thickness mostly repeats.", "note": "This is one small glass. Its step scatters from glass to glass by 0.6 to 1.2 V, depending on the layer, so only the mean of many is a prediction. A state's shares are as the DFT code divides it among the atoms, and another division would give other shares.", "zero_of_the_shifts": "The blank only adds HfO₂ to HfO₂, which should shift nothing, yet its vacuum step lies 0.26 ± 0.05 V from that of the stack with no layer, for an unknown cause. So the zero of these shifts is unsure by about that much, and those from the blank were mostly more negative than the measured ones.", "threshold_shift_of_all_cells_V": {"mean": -0.709, "standard_error": 0.071, "cells": 123, "mean_from_the_stack_with_no_layer": -0.44}, "r2SCAN": {"vacuum_step_hafnia_less_silica_eV": -1.362, "slab_gap_eV": 1.515, "highest_filled_state_shares": {"Si": 0.0, "O": 0.94, "Hf": 0.05, "Ce": 0.01, "Sr": 0.0}, "lowest_empty_state_shares": {"Si": 0.0, "O": 0.04, "Hf": 0.0, "Ce": 0.96, "Sr": 0.0}, "threshold_shift_V": -0.57, "largest_force_left_eV_per_angstrom": 0.087, "dopants": {"Ce": {"effective_coordination_number": 5.56, "oxygen_bond_angstrom": 2.247, "share_of_its_oxygens_on_Si": 0.37, "share_of_its_oxygens_on_Hf": 0.68}, "Sr": {"effective_coordination_number": 5.6, "oxygen_bond_angstrom": 2.562, "share_of_its_oxygens_on_Si": 0.55, "share_of_its_oxygens_on_Hf": 0.6}}, "Si_O_Si_bridges": 40, "oxygens_on_one_Si": 16, "O_O_bonds": 0}, "structure_from_the_learned_potentials": {"cell_angstrom": [10.5, 10.5, 29.0], "elements": "Si O O O O Si Si O O O Si O Si O O Si Si O Si Si O O O O O O O Si O O Si O O O O O O O Si O Si Si O O Si O Si O O O O Si O O O O Si O O O Si O O Si O O Si O O Si Si Si O Hf Hf O O O O O O O O Hf O Hf O O O O O Hf O Hf O Hf O O O O O Hf Hf O O Hf Hf O O O O O Hf Hf O O O O Hf Hf O O O O Hf Hf O O O O Hf Hf O O Hf Hf O Hf Hf O O O Hf O O O O O O Ce Ce O Sr Sr Sr Ce Sr O Ce O O O O O", "tags": "00000101101101110010101010110010110000110110010101101101111000011010010022122212111111222121212112212111221211122211112212211211122222211221221111111111111111111111", "positions_angstrom": [[2.89, 8.423, 5.636], [7.888, 6.806, 5.984], [8.286, 2.009, 6.963], [9.665, 8.575, 5.488], [4.387, 8.602, 5.061], [9.529, 6.153, 14.671], [6.776, 9.222, 8.518], [4.306, 3.813, 9.423], [0.563, 6.466, 14.979], [8.072, 8.752, 7.654], [10.48, 1.042, 15.222], [0.395, 5.863, 10.056], [1.938, 3.24, 6.703], [7.174, 0.155, 9.111], [3.5, 0.405, 17.45], [9.471, 5.21, 9.653], [1.843, 8.073, 8.177], [3.144, 2.26, 6.224], [8.772, 7.168, 11.726], [1.388, 6.0, 6.178], [6.03, 2.125, 10.404], [4.971, 0.527, 5.471], [7.217, 5.91, 18.091], [1.742, 9.541, 5.279], [9.587, 3.59, 9.719], [8.966, 5.626, 8.173], [8.436, 5.892, 10.739], [6.125, 8.712, 11.379], [0.643, 9.047, 7.636], [0.4, 2.81, 6.399], [9.905, 2.0, 9.956], [2.182, 4.626, 5.94], [1.799, 6.965, 12.133], [4.822, 8.128, 12.02], [7.006, 9.18, 5.226], [5.868, 2.868, 5.915], [1.496, 6.551, 7.71], [10.315, 5.756, 5.881], [0.938, 7.21, 10.795], [6.237, 8.346, 9.756], [8.16, 8.385, 6.06], [7.077, 0.895, 10.533], [6.454, 4.831, 14.848], [10.125, 0.452, 6.008], [8.85, 5.644, 6.549], [2.841, 1.746, 10.111], [0.329, 9.528, 6.098], [1.923, 8.038, 9.77], [4.987, 1.571, 7.975], [0.535, 1.824, 11.1], [7.496, 8.088, 11.987], [9.874, 1.693, 6.98], [8.589, 1.408, 10.731], [6.517, 2.333, 13.347], [2.157, 7.042, 5.201], [4.618, 5.515, 16.346], [4.794, 4.527, 15.058], [2.314, 4.265, 10.968], [0.341, 10.047, 14.69], [5.635, 9.435, 7.391], [4.702, 1.822, 6.382], [6.578, 3.609, 8.277], [3.113, 8.473, 7.253], [2.045, 1.246, 11.472], [10.042, 8.021, 11.122], [1.97, 3.516, 8.288], [2.741, 3.36, 9.74], [10.328, 1.296, 8.465], [8.047, 4.34, 6.085], [5.446, 2.742, 9.031], [7.188, 3.207, 6.807], [5.518, 9.542, 5.778], [3.495, 2.095, 22.111], [10.495, 0.624, 23.504], [3.515, 4.195, 19.761], [6.991, 2.094, 22.116], [5.24, 4.582, 23.881], [5.246, 7.023, 23.932], [2.429, 5.833, 19.206], [5.247, 9.831, 23.878], [8.759, 8.615, 20.33], [8.626, 5.854, 20.241], [8.728, 3.33, 20.165], [3.687, 7.249, 19.789], [9.941, 0.911, 16.808], [10.339, 4.547, 19.764], [10.492, 4.622, 21.924], [10.489, 7.346, 22.119], [0.0, 9.874, 21.92], [7.19, 0.598, 17.934], [1.748, 9.829, 23.875], [8.631, 2.101, 18.207], [3.492, 4.623, 21.926], [4.201, 9.358, 16.122], [10.493, 2.097, 22.118], [7.032, 9.921, 19.619], [1.997, 8.581, 20.283], [3.493, 7.344, 22.122], [8.741, 4.582, 23.88], [1.624, 0.537, 19.34], [6.997, 7.342, 22.113], [3.497, 10.138, 19.467], [8.782, 7.2, 18.759], [2.764, 8.158, 15.424], [1.747, 1.77, 23.928], [3.496, 0.624, 23.503], [6.883, 4.705, 19.795], [8.739, 7.026, 23.939], [3.628, 8.467, 18.169], [8.422, 6.869, 15.673], [5.264, 3.371, 20.366], [3.499, 9.868, 21.921], [6.993, 5.876, 23.508], [8.741, 3.212, 22.406], [6.906, 3.235, 18.436], [7.71, 2.466, 16.319], [3.552, 10.226, 14.336], [4.642, 2.938, 15.459], [6.992, 0.626, 23.507], [8.743, 8.462, 22.404], [5.146, 8.648, 20.304], [1.741, 4.578, 23.88], [8.747, 9.835, 23.872], [3.472, 3.095, 18.091], [7.934, 3.104, 14.547], [1.742, 8.46, 22.404], [10.239, 5.854, 18.289], [1.663, 3.482, 20.277], [7.309, 8.558, 18.21], [5.241, 1.775, 23.934], [5.242, 3.214, 22.406], [5.246, 8.46, 22.405], [1.737, 7.021, 23.934], [6.994, 9.872, 21.923], [10.488, 5.874, 23.51], [6.49, 6.375, 16.308], [10.413, 3.159, 18.198], [1.744, 3.212, 22.404], [3.49, 5.874, 23.511], [10.3, 8.571, 18.227], [8.741, 1.775, 23.933], [6.994, 4.62, 21.925], [0.026, 9.782, 19.754], [9.355, 1.696, 14.267], [2.754, 2.027, 12.722], [9.231, 6.675, 13.161], [9.346, 4.535, 14.519], [5.794, 8.169, 15.881], [1.969, 10.185, 11.872], [1.88, 8.85, 13.618], [1.655, 2.0, 17.581], [3.88, 4.808, 13.774], [1.511, 6.968, 17.117], [7.899, 9.662, 16.046], [1.491, 4.117, 13.375], [5.45, 1.882, 17.42], [4.082, 5.881, 11.617], [5.61, 0.399, 15.687], [4.732, 1.386, 13.71], [6.362, 10.363, 11.595], [1.278, 2.039, 15.42], [5.026, 5.779, 19.735], [8.983, 0.57, 19.588], [5.235, 0.58, 19.492]]}, "structure_after_r2SCAN": {"cell_angstrom": [10.5, 10.5, 29.0], "elements": "Si O O O O Si Si O O O Si O Si O O Si Si O Si Si O O O O O O O Si O O Si O O O O O O O Si O Si Si O O Si O Si O O O O Si O O O O Si O O O Si O O Si O O Si O O Si Si Si O Hf Hf O O O O O O O O Hf O Hf O O O O O Hf O Hf O Hf O O O O O Hf Hf O O Hf Hf O O O O O Hf Hf O O O O Hf Hf O O O O Hf Hf O O O O Hf Hf O O Hf Hf O Hf Hf O O O Hf O O O O O O Ce Ce O Sr Sr Sr Ce Sr O Ce O O O O O", "tags": "00000101101101110010101010110010110000110110010101101101111000011010010022122212111111222121212112212111221211122211112212211211122222211221221111111111111111111111", "positions_angstrom": [[2.89, 8.423, 5.636], [7.888, 6.806, 5.984], [8.286, 2.009, 6.963], [9.665, 8.575, 5.488], [4.387, 8.602, 5.061], [9.904, 5.878, 14.51], [6.776, 9.222, 8.518], [4.339, 3.803, 9.421], [0.971, 6.08, 14.649], [8.072, 8.752, 7.654], [10.969, 0.744, 14.866], [0.442, 5.756, 9.978], [1.938, 3.24, 6.703], [7.179, 0.141, 9.136], [3.982, -0.05, 17.113], [9.489, 5.145, 9.633], [1.843, 8.073, 8.177], [3.144, 2.26, 6.224], [8.848, 7.083, 11.762], [1.388, 6.0, 6.178], [6.056, 2.088, 10.407], [4.971, 0.527, 5.471], [7.63, 5.413, 17.768], [1.742, 9.541, 5.279], [9.586, 3.528, 9.728], [8.966, 5.626, 8.173], [8.512, 5.796, 10.792], [6.163, 8.621, 11.347], [0.643, 9.047, 7.636], [0.4, 2.81, 6.399], [9.955, 1.946, 9.96], [2.182, 4.626, 5.94], [1.969, 6.772, 11.98], [4.847, 8.027, 11.98], [7.006, 9.18, 5.226], [5.868, 2.868, 5.915], [1.496, 6.551, 7.71], [10.315, 5.756, 5.881], [1.004, 7.067, 10.734], [6.248, 8.297, 9.728], [8.16, 8.385, 6.06], [7.126, 0.869, 10.568], [6.905, 4.562, 14.641], [10.125, 0.452, 6.008], [8.85, 5.644, 6.549], [2.917, 1.68, 9.918], [0.329, 9.528, 6.098], [1.94, 7.985, 9.754], [4.987, 1.571, 7.975], [0.653, 1.724, 11.028], [7.554, 8.015, 11.935], [9.874, 1.693, 6.98], [8.656, 1.336, 10.752], [6.949, 2.045, 13.032], [2.157, 7.042, 5.201], [5.025, 5.268, 16.09], [5.249, 4.255, 14.826], [2.347, 4.135, 10.96], [0.758, 9.765, 14.273], [5.635, 9.435, 7.391], [4.702, 1.822, 6.382], [6.578, 3.609, 8.277], [3.113, 8.473, 7.253], [2.189, 1.125, 11.283], [10.141, 7.884, 11.154], [1.97, 3.516, 8.288], [2.775, 3.304, 9.688], [10.328, 1.296, 8.465], [8.047, 4.34, 6.085], [5.471, 2.715, 9.031], [7.188, 3.207, 6.807], [5.518, 9.542, 5.778], [4.051, 1.496, 21.658], [11.05, 0.025, 23.051], [4.062, 3.674, 19.354], [7.546, 1.495, 21.662], [5.796, 3.983, 23.428], [5.801, 6.424, 23.478], [2.972, 5.295, 18.769], [5.802, 9.232, 23.424], [9.288, 8.017, 19.843], [9.216, 5.293, 19.737], [9.293, 2.764, 19.746], [4.236, 6.708, 19.326], [10.402, 0.478, 16.411], [10.892, 4.033, 19.313], [11.047, 4.023, 21.47], [11.045, 6.747, 21.665], [0.556, 9.274, 21.466], [7.703, 0.082, 17.553], [2.303, 9.23, 23.422], [9.159, 1.571, 17.827], [4.048, 4.024, 21.472], [4.675, 9.01, 15.714], [11.048, 1.498, 21.664], [7.547, 9.323, 19.178], [2.547, 7.998, 19.827], [4.049, 6.744, 21.668], [9.296, 3.983, 23.426], [2.132, -0.022, 18.985], [7.553, 6.743, 21.659], [4.017, 9.59, 19.098], [9.335, 6.63, 18.196], [3.256, 7.828, 14.985], [2.303, 1.171, 23.474], [4.051, 0.025, 23.049], [7.428, 4.18, 19.39], [9.295, 6.427, 23.485], [4.205, 7.974, 17.718], [8.981, 6.466, 15.75], [5.802, 2.784, 19.898], [4.055, 9.269, 21.467], [7.549, 5.277, 23.055], [9.297, 2.613, 21.953], [7.473, 2.742, 18.021], [8.187, 1.964, 15.913], [3.938, 10.041, 14.049], [5.144, 2.666, 15.222], [7.548, 0.027, 23.053], [9.298, 7.863, 21.95], [5.718, 8.069, 19.854], [2.296, 3.979, 23.426], [9.303, 9.236, 23.418], [4.003, 2.601, 17.674], [8.368, 2.787, 14.225], [2.298, 7.86, 21.95], [10.847, 5.334, 17.821], [2.217, 2.891, 19.803], [7.765, 7.997, 17.718], [5.796, 1.176, 23.48], [5.798, 2.615, 21.953], [5.802, 7.861, 21.951], [2.292, 6.422, 23.48], [7.549, 9.273, 21.47], [11.044, 5.275, 23.056], [6.904, 6.125, 16.081], [10.921, 2.669, 17.766], [2.299, 2.613, 21.95], [4.046, 5.275, 23.058], [10.836, 8.068, 17.743], [9.297, 1.176, 23.48], [7.55, 4.021, 21.471], [0.532, 9.206, 19.32], [9.948, 1.557, 13.908], [2.988, 1.822, 12.52], [9.248, 6.691, 13.254], [9.689, 4.302, 14.162], [6.285, 7.873, 15.4], [2.193, 10.046, 11.538], [2.385, 8.677, 13.227], [2.182, 1.49, 17.311], [4.309, 4.473, 13.547], [2.093, 6.558, 16.695], [8.396, 9.294, 15.601], [1.709, 3.816, 13.339], [5.964, 1.422, 17.109], [4.206, 5.681, 11.459], [6.049, 0.091, 15.316], [5.04, 1.261, 13.442], [6.38, 10.278, 11.577], [1.798, 1.677, 15.163], [5.553, 5.228, 19.392], [9.523, 0.007, 19.165], [5.759, 0.003, 19.109]]}, "run_times": ["melt and quench of 2 cells with the learned potential PET-MAD, 64 runs (164 atoms): 2,319 to 6,924 s each on 4 vCPUs (AMD EPYC, Intel Xeon).", "r²SCAN relaxation, 128 runs (164 atoms): 512 to 8,379 s each on 16 vCPUs (AMD EPYC, Intel Xeon).", "HSE06 single point, 4 runs (164 atoms): 915 to 1,430 s each on 16 vCPUs (Intel Xeon)."]}